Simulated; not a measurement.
{"formula": "SrLaRu2Si2", "space_group": "P4mm", "property": "electric field gradients and quadrupole couplings", "method": {"name": "r²SCAN", "program": "dft", "known_error": "In our tests on 74 crystals, 83 quadrupole couplings of various elements lay typically 10% from the measured ones, and within 25% four times in five, though small ones can be far off."}, "notes": ["The gradients are for atoms at rest. Vzz is the tensor's principal value of largest size. A coupling is the size of eQVzz/h, for the isotope's tabulated quadrupole moment Q (Stone, IAEA, INDC(NDS)-0833, 2021). A site's number counts its element's sites in the structure's order."], "caution": "Some of these results are doubtful; see the notes after them.", "structure": {"cell": {"a": 4.264, "c": 7.435}, "sites": [["Sr", "1a", 0, 0, 0], ["La", "1b", 0.5, 0.5, 0.3805], ["Ru", "2c", 0.5, 0, 0.6746], ["Si", "1a", 0, 0, 0.5237], ["Si", "1b", 0.5, 0.5, 0.8266]], "relaxed_in": "r²SCAN", "starting_structure": "a calculated one from the Open Quantum Materials Database"}, "values": {"sites": {"Sr": {"Vzz_1e21_V_per_m2": -3.11, "asymmetry": 0.0, "isotope": "87Sr", "quadrupole_coupling_size_MHz": 22.9, "highest_NQR_line_MHz": 3.82}, "La": {"Vzz_1e21_V_per_m2": -1.15, "asymmetry": 0.0, "Vzz_axis": "along c (towards a neighbouring Si)", "isotope": "139La", "quadrupole_coupling_size_MHz": 5.72, "highest_NQR_line_MHz": 1.23}, "Ru": {"Vzz_1e21_V_per_m2": 6.91, "asymmetry": 0.21, "isotope": "101Ru", "quadrupole_coupling_size_MHz": 76.8, "highest_NQR_line_MHz": 22.8}, "Si1": {"Vzz_1e21_V_per_m2": 0.8, "asymmetry": 0.0}, "Si2": {"Vzz_1e21_V_per_m2": 1.28, "asymmetry": 0.0}}}, "ground_state": {"method": "r²SCAN", "program": "dft", "energy_above_hull_meV_per_atom": 54, "magnetic_order": "none"}, "notes_on_the_results": {"notes": ["At Sr, Ru, Si1 and Si2, a coarser mesh of k-points may change the gradient by up to a quarter, or by 0.04 × 10²¹ V/m² where it is small."]}, "run_times": {"this_property": ["r²SCAN single point with electric field gradients (6 atoms, 3,072 k-points): 17 s on 16 vCPUs (AMD EPYC).", "r²SCAN single point with electric field gradients (6 atoms, 1,440 k-points): 26 s on 4 vCPUs (AMD EPYC).", "Together these used 6.3 vCPU-minutes."]}}